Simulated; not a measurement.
{"material": "LuSi", "structure_type": "CrB type", "space_group": "Cmcm (63)", "method": "Plane-wave PAW DFT, on a perfect, fully ordered crystal. r²SCAN, PBEsol and RPBE each relaxed it at 0 K within its space group, and searched its primitive cell for a lower electronic or magnetic state. Each keeps its own lattice. The main method is r²SCAN, whose lattice and moments any further method takes, with no such search. Spin–orbit coupling is left out unless it's named. Each film or square line is a flawless single crystal at 295 K, with the bulk's bands, and with walls that are assumed to scatter every electron diffusely. Grain boundaries, liners, surface states and confinement are left out, so the narrowest widths only show that model's limit. It's solved in the relaxation-time approximation, in which each state takes the transport time of the nearest patch of the Fermi surface in the bulk's full Boltzmann solution for scattering by phonons. A mean is over 192 evenly spread orientations, as for long grains in series.", "lab_check": "This model passed its lab check on elemental metals' films. With diffuse faces the main method differed from 16 measured rises in resistivity of thin single-crystal films, of 6 elemental metals and nearly all from one laboratory, by 39% on average (12 too low), where our limit for passing is 50%, and gave about half of the one magnet's. It differed from 12 less certain values by a factor of 1.5 on average. An earlier study of this model missed a stricter limit on more films. Lines are unchecked. No compound has a firm check.", "conventional_cell_by_method": {"r²SCAN": {"a_A": 4.1351, "b_A": 10.2317, "c_A": 3.7484}, "PBEsol": {"a_A": 4.096, "b_A": 10.1574, "c_A": 3.7213}, "RPBE": {"a_A": 4.1887, "b_A": 10.3639, "c_A": 3.7868}}, "primitive_cell_in_r²SCAN": {"vectors_A": [[2.0676, -5.1158, 0.0], [2.0676, 5.1158, 0.0], [0.0, 0.0, 3.7484]], "fractional_sites": [["Lu", 0.8596, 0.1404, 0.75], ["Lu", 0.1404, 0.8596, 0.25], ["Si", 0.5787, 0.4213, 0.75], ["Si", 0.4213, 0.5787, 0.25]]}, "largest_difference_from_a_fuller_solution_on_the_Cartesian_axes_at_5_to_20_nm_percent": {"r²SCAN": 3.7, "PBEsol": 2.9, "RPBE": 3.0, "r²SCAN with spin–orbit coupling": 3.4}, "widths_nm": [2, 3, 4, 5, 7, 10, 15, 20, 30, 50], "mean_resistivity_uohm_cm": {"r²SCAN": {"bulk": 31.2, "film": [103.0, 81.1, 69.5, 62.2, 53.6, 46.8, 41.4, 38.7, 36.0, 33.9], "line": [192.0, 139.0, 112.0, 95.4, 76.7, 62.5, 51.5, 46.1, 40.7, 36.7]}, "PBEsol": {"bulk": 29.8, "film": [97.1, 76.6, 65.8, 59.0, 50.9, 44.5, 39.4, 36.8, 34.3, 32.4], "line": [181.0, 131.0, 106.0, 90.2, 72.6, 59.3, 48.9, 43.8, 38.8, 35.0]}, "RPBE": {"bulk": 33.3, "film": [104.0, 82.5, 71.0, 63.8, 55.3, 48.6, 43.2, 40.5, 37.9, 35.9], "line": [191.0, 139.0, 112.0, 96.2, 77.8, 63.9, 53.1, 47.7, 42.5, 38.6]}, "r²SCAN with spin–orbit coupling": {"bulk": 31.6, "film": [103.0, 80.9, 69.5, 62.3, 53.7, 47.0, 41.6, 38.9, 36.3, 34.3], "line": [190.0, 138.0, 111.0, 95.0, 76.5, 62.5, 51.6, 46.2, 41.0, 36.9]}}, "least_and_most_of_the_orientations_tried_in_r²SCAN_uohm_cm": {"film": {"5 nm": [12.3, 125.0], "10 nm": [10.7, 88.9], "20 nm": [9.92, 69.8]}, "line": {"5 nm": [16.9, 169.0], "10 nm": [13.1, 109.0], "20 nm": [11.1, 79.5]}}, "by_top_face_in_r²SCAN_uohm_cm": {"(001), with the current along [100]": {"film": {"5 nm": 125.0, "10 nm": 88.9, "20 nm": 69.8}, "line": {"5 nm": 168.0, "10 nm": 108.0, "20 nm": 79.0}}, "(001), with the current at right angles to [100]": {"film": {"5 nm": 90.9, "10 nm": 60.7, "20 nm": 44.9}, "line": {"5 nm": 115.0, "10 nm": 70.9, "20 nm": 49.4}}, "(100), with the current along [001]": {"film": {"5 nm": 12.3, "10 nm": 10.7, "20 nm": 9.92}, "line": {"5 nm": 16.9, "10 nm": 13.1, "20 nm": 11.1}}, "(100), with the current at right angles to [001]": {"film": {"5 nm": 49.9, "10 nm": 40.9, "20 nm": 36.1}, "line": {"5 nm": 115.0, "10 nm": 70.9, "20 nm": 49.4}}, "(010), with the current along [001]": {"film": {"5 nm": 13.9, "10 nm": 11.6, "20 nm": 10.4}, "line": {"5 nm": 16.9, "10 nm": 13.1, "20 nm": 11.1}}, "(010), with the current at right angles to [001]": {"film": {"5 nm": 88.6, "10 nm": 71.9, "20 nm": 62.4}, "line": {"5 nm": 168.0, "10 nm": 108.0, "20 nm": 79.0}}, "(110), with the current along [001]": {"film": {"5 nm": 12.7, "10 nm": 10.9, "20 nm": 10.0}, "line": {"5 nm": 17.0, "10 nm": 13.2, "20 nm": 11.2}}, "(110), with the current at right angles to [001]": {"film": {"5 nm": 58.4, "10 nm": 46.6, "20 nm": 40.3}, "line": {"5 nm": 121.0, "10 nm": 76.2, "20 nm": 53.9}}, "(101), with the current along [10-1]": {"film": {"5 nm": 67.1, "10 nm": 50.6, "20 nm": 41.6}, "line": {"5 nm": 91.0, "10 nm": 62.3, "20 nm": 47.3}}, "(101), with the current at right angles to [10-1]": {"film": {"5 nm": 77.1, "10 nm": 53.4, "20 nm": 41.5}, "line": {"5 nm": 117.0, "10 nm": 72.1, "20 nm": 50.3}}, "(011), with the current along [100]": {"film": {"5 nm": 123.0, "10 nm": 87.4, "20 nm": 69.0}, "line": {"5 nm": 169.0, "10 nm": 109.0, "20 nm": 79.5}}, "(011), with the current at right angles to [100]": {"film": {"5 nm": 75.0, "10 nm": 51.2, "20 nm": 39.3}, "line": {"5 nm": 93.8, "10 nm": 60.0, "20 nm": 43.4}}, "(111), with the current along [1-10]": {"film": {"5 nm": 77.4, "10 nm": 55.7, "20 nm": 44.5}, "line": {"5 nm": 122.0, "10 nm": 76.9, "20 nm": 54.3}}, "(111), with the current at right angles to [1-10]": {"film": {"5 nm": 59.1, "10 nm": 45.1, "20 nm": 37.3}, "line": {"5 nm": 85.0, "10 nm": 57.1, "20 nm": 43.0}}}, "mean_resistivity_of_a_10_nm_line": {"range_across_methods_as_percent_of_their_mean": 7.5, "over_copper's_in_the_same_functional": {"r²SCAN": 7.7, "PBEsol": 7.38, "RPBE": 7.36, "r²SCAN with spin–orbit coupling": 7.69}}, "mean_resistivity_of_a_5_nm_line": {"range_across_methods_as_percent_of_their_mean": 6.4, "over_copper's_in_the_same_functional": {"r²SCAN": 6.58, "PBEsol": 6.29, "RPBE": 6.24, "r²SCAN with spin–orbit coupling": 6.55}}, "run_times": ["r²SCAN relaxation of the crystal, with a search for lower electronic states, in the DFT code (4 atoms): 104 s on 16 vCPUs (AMD EPYC).", "PBEsol relaxation of the crystal, with a search for lower electronic states, in the DFT code (4 atoms): 61 s on 32 vCPUs (AMD EPYC).", "RPBE relaxation of the crystal, with a search for lower electronic states, in the DFT code (4 atoms): 69 s on 32 vCPUs (AMD EPYC).", "r²SCAN phonons and phonon-limited resistivity, in the DFT code (4 atoms): 985 s on 32 vCPUs (AMD EPYC).", "PBEsol phonons and phonon-limited resistivity, in the DFT code (4 atoms): 600 s on 32 vCPUs (AMD EPYC).", "RPBE phonons and phonon-limited resistivity, in the DFT code (4 atoms): 570 s on 32 vCPUs (AMD EPYC).", "r²SCAN with spin–orbit coupling phonons and phonon-limited resistivity, in the DFT code (4 atoms): 8,570 s on 32 vCPUs (AMD EPYC)."]}